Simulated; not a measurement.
{"about": "The threshold displacement energy is the least kinetic energy that one atom of a crystal has to be given for a defect to be left behind. It decides which ions and electrons damage the crystal in plasma etching, ion implantation and electron microscopy, and it depends strongly on the direction of the kick.", "case": "N, bonded to 4 Al, in AlN (wurtzite structure), kicked in one direction (about 3° off [0 0 0 −1], 3° from pointing at a bonded neighbour)", "series": ["Displacing N, bonded to 4 Al, in AlN (wurtzite structure), as the kick's direction (indexed in hexagonal axes) changes", "Displacing an atom X, bonded to 4 A, in crystals AX of the wurtzite structure, with the kick's direction fixed (about 3° off [0 0 0 −1], 3° from pointing at a bonded neighbour), as the crystal changes"], "method": "Born–Oppenheimer molecular dynamics in r²SCAN, in VASP (plane waves to 400 eV, the PAW files Al_GW, N_GW_new, the Γ point alone, no spin, and Gaussian smearing of 0.1 eV), in a cell of 192 atoms at the lattice constants of r²SCAN. One atom of the relaxed crystal is given the kick, and our own velocity Verlet integrator moves the atoms on VASP's forces. Friction on the half of the atoms that lie farthest from the kick stands in for the rest of the crystal. A trajectory ends once every atom is back on a site of its own element, though not necessarily its first one, or once the damage has stopped changing. What is left is then relaxed, and counts as damage if an atom is still out of place and the cell lies over 0.5 eV above the perfect one. The kick is raised in strides of 20%, or more while no atom gets far, and the first stride that leaves damage is halved. Where an atom first went over 1.8 bonds and came back, at under two thirds of the threshold, the kicks 9.5% on either side are tried too.", "limits": "The nuclei are classical and start at rest, with no thermal or zero-point motion, which would blur the threshold. The electrons stay in their lowest state without spin, so excited states and doping play no part. The cell as a whole is neutral, though a vacancy and an interstitial in it can take opposite charges. Damage counts as lasting if it's still there at the end, however small the barrier to its healing, so much of it may not survive at room temperature. A stronger kick doesn't always leave more damage, and a narrow window of damage can be missed between the kicks that were tried, or below them.", "tests_of_the_method": "The cell's size, the friction and the rules for ending a trajectory were tested without DFT, on 180 thresholds in eight classical models of Si, diamond, SiC, GaN, CdTe, quartz and MgO, against longer runs in cells of about 4,000 atoms with no friction, and with the damage relaxed in both. Of the thresholds for any damage, 60% were the same and 86% within 20%, but 8% differed by over a factor of 1.5, and those for a vacancy and an interstitial did about as well. In the same models a search in steps of 9.5% found a lower window of damage in a tenth of the cases, a median 30% lower. The PAW files' errors at short range are from two free atoms' energy in r²SCAN, in VASP at 400 eV, less that with all electrons, in PySCF. Of 24 relaxed vacancy–interstitial pairs that were drawn at random (in Al2O3, AlN, GaAs, Ge, MgO, Si3N4, SiC, SiGe, SiO2), and run for 0.5 ps at about 250 K, 24 lasted. ", "lab_check": "In tetrahedral semiconductors this method passed its check against measurements. It sets r²SCAN's least threshold for a vacancy and an interstitial, over 10 to 16 directions, against one study's least threshold for each atom, as measured by irradiation with electrons: Si in Si, 10.4 against 12.9 eV (−19%, Loferski and Rappaport, Phys. Rev. 111, 432 (1958)); Ge in Ge, 9.52 against 14.5 eV (−34%, Loferski and Rappaport, Phys. Rev. 111, 432 (1958)); C in diamond, 31.1 against 35 eV (−11%, Phys. Rev. B 14, 3690 (1976)); C in SiC (3C), 18 against 21 eV (−14%, Limoge, C. R. Physique 9, 370 (2008)); As in GaAs, 10.4 against 10 eV (+4%, Barry et al., IEEE Trans. Nucl. Sci. 37, 1726 (1990)); P in InP, 10.4 against 8 eV (+30%, Massarani and Bourgoin, Phys. Rev. B 34, 2470 (1986)); Ga in GaN, 23.7 against 19 eV (+25%, IEEE Trans. Nucl. Sci. (2002)). The median error is 19%, against a pass mark of 25%. Of the 13 pairs whose measured values differ by a factor of 1.5 or more, 11 are in the right order, against a mark of 80%, and the error in their log ratios is 32% of those ratios' size, against a mark of 50%. Our rule for an empty site was changed after InP's first results had been seen. That is 7 of the 14 atoms that were planned, and the rest were left out for their cost and their little use in chips. Indium in InP wasn't among them, as its two measurements disagree (3 to 4 eV, and 6.7), but our 10.4 eV is at least 55% over both, and with 6.7 the pairs' order would just miss its mark. Our damage may be among any element and has to last only a picosecond or less, whereas a measurement is put down to one element, and sees only defects that last far longer.", "crystal_in_r²SCAN": {"name": "AlN (wurtzite structure)", "axes_in_which_directions_are_indexed_Å": {"a": [3.103, 0.0, 0.0], "b": [-1.552, 2.687, 0.0], "c": [0.0, 0.0, 4.976]}, "volume_per_atom_Å³": 10.37, "masses_Da": {"Al": 26.98, "N": 14.01}, "shortest_distance_between_the_supercell's_images_Å": 13.6, "the_struck_atom's_bonds_Å": {"Al": [1.89, 1.89, 1.89, 1.9]}, "the_struck_atom's_Bader_charge": -2.4, "mean_Bader_charges": {"Al": 2.4, "N": -2.4}}, "direction": {"name": "about 3° off [0 0 0 −1], 3° from pointing at a bonded neighbour", "unit_vector": [0.009, 0.052, -0.999], "atoms_near_its_line": [{"element": "Al", "ahead_Å": 1.9, "aside_Å": 0.1}, {"element": "N", "ahead_Å": 2.42, "aside_Å": 1.88}, {"element": "N", "ahead_Å": 2.45, "aside_Å": 1.84}, {"element": "N", "ahead_Å": 2.58, "aside_Å": 1.66}, {"element": "Al", "ahead_Å": 4.47, "aside_Å": 1.56}, {"element": "N", "ahead_Å": 4.97, "aside_Å": 0.26}]}, "threshold_displacement_energy_in_r²SCAN": {"for_any_lasting_damage": {"eV": 112.0, "between_eV": [106.0, 117.0]}, "for_a_vacancy_and_an_interstitial": {"eV": 112.0, "between_eV": [106.0, 117.0]}, "about": "Each is the middle of the two kicks that it lies between. The second needs an empty site: one that is left over when as many sites as possible are each given an atom of their own, within 0.8 of their shortest bond, or 0.65 for an atom of another element that has a nearer site. The second is usually sought up to three times the first, or 153 eV. The first also counts switched bonds and swapped atoms, if they cost over 0.5 eV. Either counts damage among any of the crystal's elements, and not only the struck one."}, "kicks_tried_in_r²SCAN": [{"kick_eV": 11.9, "outcome": "no damage: the crystal healed", "farthest_move_of_the_struck_atom_Å": 1.1, "most_kinetic_energy_of_another_atom_eV": 6.4, "fs": 87, "steps": 40, "drift_in_energy_as_percent_of_the_kick": 2.3}, {"kick_eV": 14.3, "outcome": "no damage: the crystal healed", "farthest_move_of_the_struck_atom_Å": 1.17, "most_kinetic_energy_of_another_atom_eV": 8.0, "fs": 86, "steps": 43, "drift_in_energy_as_percent_of_the_kick": 2.0}, {"kick_eV": 17.2, "outcome": "no damage: the crystal healed", "farthest_move_of_the_struck_atom_Å": 1.24, "most_kinetic_energy_of_another_atom_eV": 10.1, "fs": 85, "steps": 46, "drift_in_energy_as_percent_of_the_kick": 1.7}, {"kick_eV": 20.6, "outcome": "no damage: the crystal healed", "farthest_move_of_the_struck_atom_Å": 1.3, "most_kinetic_energy_of_another_atom_eV": 12.5, "fs": 87, "steps": 50, "drift_in_energy_as_percent_of_the_kick": 1.5}, {"kick_eV": 24.8, "outcome": "no damage: the crystal healed", "farthest_move_of_the_struck_atom_Å": 1.36, "most_kinetic_energy_of_another_atom_eV": 15.7, "fs": 83, "steps": 52, "drift_in_energy_as_percent_of_the_kick": 1.1}, {"kick_eV": 29.7, "outcome": "no damage: the crystal healed", "farthest_move_of_the_struck_atom_Å": 1.41, "most_kinetic_energy_of_another_atom_eV": 19.3, "fs": 89, "steps": 63, "drift_in_energy_as_percent_of_the_kick": 1.0}, {"kick_eV": 35.7, "outcome": "no damage: the crystal healed", "farthest_move_of_the_struck_atom_Å": 1.46, "most_kinetic_energy_of_another_atom_eV": 23.9, "fs": 90, "steps": 67, "drift_in_energy_as_percent_of_the_kick": 0.9}, {"kick_eV": 42.8, "outcome": "no damage: the crystal healed", "farthest_move_of_the_struck_atom_Å": 1.52, "most_kinetic_energy_of_another_atom_eV": 29.6, "fs": 85, "steps": 69, "drift_in_energy_as_percent_of_the_kick": 0.6}, {"kick_eV": 51.4, "outcome": "no damage: the crystal healed", "farthest_move_of_the_struck_atom_Å": 1.57, "most_kinetic_energy_of_another_atom_eV": 36.4, "fs": 93, "steps": 75, "drift_in_energy_as_percent_of_the_kick": 0.2}, {"kick_eV": 61.6, "outcome": "no damage: the crystal healed", "farthest_move_of_the_struck_atom_Å": 1.63, "most_kinetic_energy_of_another_atom_eV": 44.6, "fs": 103, "steps": 83, "drift_in_energy_as_percent_of_the_kick": 0.0}, {"kick_eV": 74.0, "outcome": "no damage: the crystal healed", "farthest_move_of_the_struck_atom_Å": 1.7, "most_kinetic_energy_of_another_atom_eV": 54.7, "fs": 112, "steps": 90, "drift_in_energy_as_percent_of_the_kick": -0.3}, {"kick_eV": 88.7, "outcome": "no damage: the crystal healed", "farthest_move_of_the_struck_atom_Å": 1.84, "most_kinetic_energy_of_another_atom_eV": 66.8, "fs": 125, "steps": 101, "drift_in_energy_as_percent_of_the_kick": -0.5}, {"kick_eV": 106.0, "outcome": "no damage: the crystal healed, after 2 Al atoms had changed places", "farthest_move_of_the_struck_atom_Å": 2.19, "most_kinetic_energy_of_another_atom_eV": 80.9, "fs": 326, "steps": 201, "drift_in_energy_as_percent_of_the_kick": -0.1}, {"kick_eV": 117.0, "outcome": "damage (empty sites: 1 Al; atoms between sites or sharing one: 2 Al)", "farthest_move_of_the_struck_atom_Å": 2.19, "most_kinetic_energy_of_another_atom_eV": 89.9, "stored_energy_eV": 11.99, "fs": 498, "steps": 274, "drift_in_energy_as_percent_of_the_kick": -0.1}, {"kick_eV": 128.0, "outcome": "damage (empty sites: 1 Al and 1 N; atoms between sites or sharing one: 3 Al and 2 N)", "farthest_move_of_the_struck_atom_Å": 1.82, "most_kinetic_energy_of_another_atom_eV": 99.0, "stored_energy_eV": 20.44, "fs": 353, "steps": 207, "drift_in_energy_as_percent_of_the_kick": -0.4}], "course_of_the_weakest_damaging_kick_in_r²SCAN": {"kick_eV": 117.0, "columns": ["fs", "the struck atom's distance from its site, Å", "its kinetic energy, eV", "the cell's potential energy, eV"], "rows": [[2.25, 0.87, 86.08, 29.81], [3.47, 1.21, 24.02, 76.69], [5.23, 1.28, 6.7, 33.24], [7.95, 1.03, 17.24, 10.82], [11.56, 0.79, 17.78, 35.5], [17.52, 0.67, 11.25, 55.22], [25.8, 0.93, 9.1, 39.48], [38.68, 1.86, 2.31, 67.97], [58.77, 2.11, 1.13, 79.09], [88.09, 1.07, 1.21, 68.45], [130.71, 0.31, 0.6, 52.06], [196.79, 0.86, 0.5, 46.23], [292.4, 0.32, 0.33, 32.68], [437.7, 0.75, 0.46, 25.57]], "highest_potential_energy": {"eV": 79.09, "as_percent_of_the_kick": 68, "fs": 58.8, "the_struck_atom's_distance_from_its_site_Å": 2.11}, "most_kinetic_energy_of_another_atom": {"element": "Al", "eV": 89.9, "fs": 6.6}, "closest_approaches_Å": {"Al–Al": 1.74, "Al–N": 0.78, "N–N": 1.23}, "error_of_the_PAW_files_for_two_free_atoms_that_close_as_percent_of_the_kick": {"Al–Al": 0.0, "Al–N": 0.5, "N–N": 0.1}}, "what_it_leaves_in_r²SCAN": {"kick_eV": 117.0, "the_struck_atom_ends": "on its own site, 0.5 Å from its start", "empty_sites": [{"element": "Al", "from_the_struck_atom's_site_Å": 1.9}], "atoms_out_of_place": 2, "those_atoms": [{"atom": "another Al (number 108)", "moved_Å": 2.61, "nearest_site": "Al", "from_that_site_Å": 1.76, "from_the_nearest_empty_site_or_its_periodic_image_Å": 6.89, "neighbours_Å": [["N", 1.81], ["N", 2.0], ["N", 2.01], ["N", 2.13], ["N", 2.16], ["Al", 2.38], ["Al", 2.39], ["Al", 2.45]]}, {"atom": "another Al (number 57)", "moved_Å": 0.91, "nearest_site": "Al", "from_that_site_Å": 0.91, "from_the_nearest_empty_site_or_its_periodic_image_Å": 6.55, "neighbours_Å": [["N", 1.78], ["N", 1.87], ["N", 1.87], ["N", 2.01], ["Al", 2.45], ["Al", 2.52], ["Al", 2.61], ["Al", 2.61]]}], "atoms_that_took_a_like_atom's_site": 1, "stored_energy_eV": 11.99, "stored_as_percent_of_the_kick": 10}, "energies_by_method": {"about": "Single points in VASP, without spin, on the r²SCAN structures from the kick of 117.0 eV, each less the perfect cell's energy in the same method. They show how far the methods agree on the energies behind the threshold, and aren't thresholds themselves.", "potential_energy_of_its_highest_frame": {"r²SCAN": {"eV": 79.09}, "PBEsol": {"eV": 73.47, "percent_over_r²SCAN": -7.1}, "RPBE": {"eV": 75.96, "percent_over_r²SCAN": -4.0}, "HSE06": {"eV": 78.35, "percent_over_r²SCAN": -0.9}, "with_other_settings": {"r²SCAN on four k-points": {"eV": 79.07, "percent_over_r²SCAN": 0.0}}, "the_methods_agree_on_its_sign": true}, "energy_stored_in_the_relaxed_damage": {"r²SCAN": {"eV": 11.99}, "PBEsol": {"eV": 11.41, "percent_over_r²SCAN": -4.8}, "RPBE": {"eV": 11.7, "percent_over_r²SCAN": -2.4}, "HSE06": {"eV": 11.88, "percent_over_r²SCAN": -0.9}, "with_other_settings": {"r²SCAN on four k-points": {"eV": 11.98, "percent_over_r²SCAN": 0.0}}, "the_methods_agree_on_its_sign": true}, "spin": "In r²SCAN, a start from parallel moments on the atoms around the damage finds no lower state with spin."}, "projectiles_from_r²SCAN's_threshold_for_any_damage": {"about": "The least energy with which each could hand a free atom of this element 112.0 eV, in one head-on collision. These aren't a real ion's thresholds: it loses energy on its way in and pushes on several atoms at once, but in a compound can hand on more by way of another element's atom.", "ions_eV": {"H": 447.0, "He": 162.0, "B": 114.0, "F": 115.0, "Ar": 146.0, "As": 211.0, "Xe": 321.0}, "electron_keV": 485.0}, "structures": {"about": "Lengths are in Å, positions are Cartesian, and atoms are counted from 0.", "primitive_cell": {"symbols": ["Al", "Al", "N", "N"], "cell": [[3.1032, 0.0, 0.0], [-1.5516, 2.6875, 0.0], [0.0, 0.0, 4.9755]], "positions": [[0.0, 1.7916, 4.9638], [1.5516, 0.8958, 2.4761], [0.0, 1.7916, 1.8864], [1.5516, 0.8958, 4.3742]]}, "struck_atom_of_the_primitive_cell": 2, "supercell_in_primitive_vectors": [[3, 3, -2], [-3, -3, -2], [1, 5, 0]], "struck_atom_of_the_supercell": {"number": 2, "starts_at": [-3.103, -3.583, -8.065]}, "supercell_after_the_kick_of_117.0_eV": {"symbols": ["Al", "Al", "N", "N", "Al", "Al", "N", "N", "Al", "Al", "N", "N", "Al", "Al", "N", "N", "Al", "Al", "N", "N", "Al", "Al", "N", "N", "Al", "Al", "N", "N", "Al", "Al", "N", "N", "Al", "Al", "N", "N", "Al", "Al", "N", "N", "Al", "Al", "N", "N", "Al", "Al", "N", "N", "Al", "Al", "N", "N", "Al", "Al", "N", "N", "Al", "Al", "N", "N", "Al", "Al", "N", "N", "Al", "Al", "N", "N", "Al", "Al", "N", "N", "Al", "Al", "N", "N", "Al", "Al", "N", "N", "Al", "Al", "N", "N", "Al", "Al", "N", "N", "Al", "Al", "N", "N", "Al", "Al", "N", "N", "Al", "Al", "N", "N", "Al", "Al", "N", "N", "Al", "Al", "N", "N", "Al", "Al", "N", "N", "Al", "Al", "N", "N", "Al", "Al", "N", "N", "Al", "Al", "N", "N", "Al", "Al", "N", "N", "Al", "Al", "N", "N", "Al", "Al", "N", "N", "Al", "Al", "N", "N", "Al", "Al", "N", "N", "Al", "Al", "N", "N", "Al", "Al", "N", "N", "Al", "Al", "N", "N", "Al", "Al", "N", "N", "Al", "Al", "N", "N", "Al", "Al", "N", "N", "Al", "Al", "N", "N", "Al", "Al", "N", "N", "Al", "Al", "N", "N", "Al", "Al", "N", "N", "Al", "Al", "N", "N", "Al", "Al", "N", "N"], "cell": [[4.6548, 8.0624, -9.9511], [-4.6548, -8.0624, -9.9511], [-4.6548, 13.4373, 0.0]], "positions": [[-3.1, -3.58, -5.28], [-1.55, -4.49, -7.47], [-3.1, -3.58, -7.55], [-1.47, -4.52, -5.52], [-4.66, -0.88, -4.98], [-3.1, -1.78, -7.49], [-4.67, -0.88, -8.06], [-3.1, -1.7, -5.55], [-6.22, 1.79, -4.99], [-4.64, 0.89, -7.48], [-6.19, 1.81, -8.06], [-4.67, 0.92, -5.58], [-7.76, 4.47, -4.98], [-6.21, 3.59, -7.46], [-7.75, 4.5, -8.05], [-6.21, 3.58, -5.56], [-1.58, -0.93, -9.97], [-0.04, -1.83, -12.48], [-1.56, -0.91, -13.07], [-0.03, -1.83, -10.6], [-1.55, -0.89, -4.97], [-0.02, -1.82, -7.47], [-1.52, -0.87, -8.06], [0.01, -1.77, -5.58], [-1.55, -0.89, -0.02], [0.01, -1.77, -2.51], [-1.54, -0.88, -3.08], [0.01, -1.77, -0.61], [-3.12, 1.77, -9.97], [-1.57, 0.86, -12.44], [-3.1, 1.78, -13.04], [-1.53, 0.92, -10.54], [-3.12, 1.79, -4.98], [-1.53, 0.89, -7.46], [-3.07, 1.8, -8.06], [-1.55, 0.91, -5.57], [-3.08, 1.81, -0.01], [-1.56, 0.9, -2.43], [-3.1, 1.79, -3.08], [-1.56, 0.87, -0.56], [-4.64, 4.47, -4.99], [-3.14, 3.58, -7.49], [-4.67, 4.47, -8.05], [-3.08, 3.57, -5.6], [-4.65, 4.48, -0.02], [-3.07, 3.59, -2.48], [-4.63, 4.47, -3.1], [-3.13, 3.6, -0.59], [-6.19, 7.15, -4.97], [-4.66, 6.28, -7.47], [-6.2, 7.15, -8.03], [-4.64, 6.25, -5.56], [-0.06, 1.87, -10.07], [1.55, 0.87, -12.45], [0.01, 1.77, -12.98], [1.56, 0.87, -10.38], [-0.09, 1.73, -4.83], [1.56, 0.74, -8.37], [0.1, 1.87, -8.05], [1.55, 0.98, -5.48], [0.01, 1.83, 0.01], [1.55, 0.9, -2.45], [-0.01, 1.79, -3.02], [1.55, 0.89, -0.58], [-0.01, 1.78, 4.99], [1.55, 0.92, 2.5], [0.0, 1.78, 1.91], [1.55, 0.89, 4.41], [-1.61, 4.52, -10.05], [0.01, 3.62, -12.53], [-1.58, 4.49, -13.03], [-0.01, 3.64, -10.58], [-1.54, 4.47, -5.01], [-0.13, 3.73, -7.66], [-1.64, 4.54, -8.14], [0.1, 3.5, -5.71], [-1.52, 4.47, 0.0], [0.02, 3.6, -2.37], [-1.52, 4.47, -3.14], [-0.16, 3.5, -0.6], [-3.13, 7.19, -9.97], [-1.56, 6.29, -12.46], [-3.12, 7.17, -13.04], [-1.56, 6.31, -10.57], [-3.09, 7.16, -4.99], [-1.58, 6.32, -7.5], [-3.12, 7.19, -8.06], [-1.53, 6.25, -5.61], [-3.07, 7.17, -0.02], [-1.53, 6.26, -2.5], [-3.09, 7.16, -3.1], [-1.56, 6.27, -0.61], [-4.7, 9.82, -9.95], [-3.13, 8.96, -12.44], [-4.69, 9.83, -13.1], [-3.07, 8.98, -10.55], [-4.63, 9.86, -4.98], [-3.11, 8.97, -7.47], [-4.65, 9.85, -8.05], [-3.07, 8.95, -5.57], [-4.6, 9.9, -0.09], [-3.08, 8.96, -2.51], [-4.63, 9.87, -3.08], [-3.09, 8.95, -0.62], [1.55, 4.51, -10.04], [3.1, 3.62, -12.54], [1.55, 4.49, -13.11], [3.12, 3.63, -10.58], [1.55, 2.42, -6.59], [3.24, 3.73, -7.66], [1.55, 4.45, -8.09], [3.0, 3.49, -5.71], [1.55, 4.54, -4.92], [3.08, 3.59, -2.38], [1.55, 4.47, -3.09], [3.26, 3.48, -0.61], [0.01, 7.18, -9.99], [1.55, 6.27, -12.51], [-0.01, 7.18, -13.04], [1.55, 6.28, -10.58], [0.0, 7.17, -4.98], [1.55, 6.29, -7.48], [0.0, 7.16, -8.09], [1.55, 6.26, -5.6], [0.02, 7.15, -0.01], [1.54, 6.26, -2.42], [-0.01, 7.16, -3.11], [1.55, 6.47, -0.64], [-1.52, 9.83, -9.97], [0.0, 8.96, -12.45], [-1.56, 9.84, -13.06], [0.03, 8.96, -10.56], [-1.54, 9.86, -4.99], [0.01, 8.96, -7.48], [-1.53, 9.84, -8.07], [0.0, 8.96, -5.59], [-1.55, 9.86, -0.01], [0.0, 8.94, -2.48], [-1.54, 9.86, -3.1], [-0.03, 8.98, -0.59], [-3.11, 12.34, -10.09], [-1.52, 11.62, -12.49], [-3.11, 12.53, -13.01], [-1.51, 11.62, -10.6], [-3.1, 12.57, -5.0], [-1.54, 11.62, -7.48], [-3.1, 12.41, -8.18], [-1.56, 11.66, -5.59], [-3.1, 12.57, 0.0], [-1.56, 11.65, -2.49], [-3.09, 12.56, -3.1], [-1.57, 11.65, -0.6], [3.1, 7.17, -4.99], [4.68, 6.32, -7.48], [3.1, 7.15, -8.06], [4.64, 6.25, -5.59], [1.55, 9.85, -4.99], [3.11, 8.97, -7.48], [1.55, 9.86, -8.06], [3.1, 8.94, -5.57], [0.0, 12.53, -4.97], [1.55, 11.66, -7.47], [-0.03, 12.57, -8.07], [1.53, 11.64, -5.57], [-0.01, 12.53, 0.0], [1.54, 11.63, -2.5], [-0.01, 12.55, -3.09], [1.54, 11.63, -0.61], [-1.47, 15.3, -10.08], [0.03, 14.32, -12.46], [-1.55, 15.21, -12.98], [0.01, 14.34, -10.55], [-1.46, 15.16, -4.84], [-0.01, 14.33, -7.46], [-1.63, 15.3, -8.06], [0.01, 14.33, -5.57], [-1.56, 15.26, 0.01], [0.01, 14.33, -2.44], [-1.54, 15.22, -3.03], [0.02, 14.29, -0.56], [3.08, 12.54, -4.98], [4.65, 11.65, -7.48], [3.08, 12.55, -8.04], [4.58, 11.6, -5.52], [1.56, 15.23, -4.98], [3.11, 14.33, -7.47], [1.52, 15.24, -8.07], [3.1, 14.34, -5.57], [-0.01, 17.9, -5.02], [1.6, 17.02, -7.49], [0.1, 17.98, -8.13], [1.53, 17.01, -5.6]]}}, "run_times": ["r²SCAN relaxation of the crystal's own cell in VASP (4 atoms): 152 s on 16 vCPUs (AMD EPYC).", "r²SCAN relaxation in VASP (192 atoms): 299 s on 32 vCPUs (Intel Xeon).", "a leg of a r²SCAN trajectory in VASP, 31 runs (192 atoms): 501 to 4,066 s each on 32 vCPUs (AMD EPYC, Intel Xeon).", "r²SCAN relaxation after a trajectory, in VASP, 2 runs (192 atoms): 491 to 792 s each on 32 vCPUs (AMD EPYC).", "single points in VASP (r²SCAN, PBEsol, RPBE), 3 runs (192 atoms): 198 to 293 s each on 32 vCPUs (AMD EPYC, Intel Xeon).", "single point in VASP (r²SCAN), 4 runs (192 atoms): 123 to 641 s each on 32 vCPUs (AMD EPYC).", "single points in VASP (r²SCAN, HSE06), 3 runs (192 atoms): 705 to 840 s each on 32 vCPUs (AMD EPYC).", "r²SCAN single point in VASP, with Bader's charges by critic2 (192 atoms): 220 s on 32 vCPUs (AMD EPYC)."]}